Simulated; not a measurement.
{"formula": "RbCr(SO4)2", "space_group": "P-3", "property": "Bader charges", "method": {"name": "r²SCAN+U (U = 1 eV on Cr), with Bader's analysis of the density", "program": "our DFT code", "known_error": "In our tests on over 100 crystals, our DFT code's and VASP's mean charges of an element differed by 0.01 e in the median, and by about 0.3 e at most, in perchlorates, where our DFT code's match a calculation with all the electrons."}, "notes": ["A Bader charge is not an oxidation state: in a salt it's usually smaller, and in an alloy it also counts how the atoms share the space.", "Our own script averages the atoms' charges, and gives any maximum of the density on a bond between two like atoms of a non-metal or metalloid to those atoms.", "The remaining notes are on the crystal's structure and ground state.", "In our tests on oxides, the gap in r²SCAN with a U missed measured ones by 0.5 eV on average, and was about as often too wide as too narrow.", "r²SCAN+U can choose the wrong magnetic order, or give one to a crystal that really has none."], "caution": "The crystal's structure or ground state is in some doubt; see the notes after the results.", "structure": {"cell": {"a": 4.8, "c": 8.377}, "sites": [["Rb", "1a", 0, 0, 0], ["Cr", "1b", 0, 0, 0.5], ["S", "2d", "1/3", "2/3", 0.3], ["O", "2d", "1/3", "2/3", 0.1268], ["O", "6g", 0.0626, 0.3569, 0.3592]], "relaxed_in": "r²SCAN+U (U = 1 eV on Cr)", "starting_structure": "a calculated one from the Open Quantum Materials Database"}, "values": {"mean_charges_e": {"Rb": 0.92, "Cr": 2.02, "S": 4.11, "O": -1.39}, "mean_basin_volumes_Å3": {"Rb": 26.3, "Cr": 7.7, "S": 3.5, "O": 15.2}}, "ground_state": {"method": "r²SCAN+U", "program": "our DFT code", "energy_above_hull_meV_per_atom": 0, "magnetic_order": "ferromagnetic", "kind_of_order_is_decided_in_this_method": false}, "notes_on_the_results": {"notes": ["The basins leave out 3% of the cell, where the density is under 0.001 electrons per bohr³.", "The remaining notes are on the crystal's structure and ground state.", "The magnetic order is undecided, since the lowest states are too close to rank with confidence."]}, "run_times": {"this_property": ["Our DFT code, r²SCAN+U single point with Bader charges (12 atoms, 8×8×8 k-mesh, spin-polarised): 23 s on 16 vCPUs (AMD EPYC)."]}}